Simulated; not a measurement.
{"formula": "Ti3Rh5", "space_group": "Pbam", "property": "optical response and colour of a metal", "method": {"name": "r²SCAN", "program": "dft", "known_error": "In our tests on 21 metals, its reflectance near 633 nm missed the measured one by 4 percentage points in the median, but by 19 to 28 in copper, TiN and AuAl₂, and in an earlier test by 38 in VN."}, "notes": ["The spectrum is that of independent particles, without local fields or spin–orbit coupling. The free electrons' damping isn't calculated, but taken as 0.1 eV. The transitions between bands are smeared by 0.1 eV, and their lifetimes, which would smooth peaks and dips, are left out.", "A reflectance is a flat surface's at normal incidence, and the colour is that of its mirror reflection in daylight. They and ε are means over polarisations. The film is free-standing and has that mean ε, and the sunlight is AM1.5G. The sphere is far smaller than the wavelength, and a value for a range is a mean over photon energy. The dip is the lowest clear local minimum from 390 to 750 nm, and its place is only rough.", "The lowest plasmon is taken as the first energy at which ε₁ rises through zero with an ε₂ under 2, or under 5 if that zero is sharp. The strongest peak of energy loss can lie far higher. Over 8 eV ε₁ often grazes zero, so the plasmon can be many eV wide, and another zero could have counted. Its energy hasn't been tested against measurement."], "caution": "The crystal's structure or ground state is in some doubt; see the notes after the results.", "values": {"unscreened_plasma_energy_of_free_electrons_eV": 3.11, "least_unscreened_plasma_energy_over_polarisations_eV": 2.9, "polarisation_of_plasmon_and_onset": "along b", "lowest_plasmon_eV": 10.92, "interband_onset_eV": null, "reflectance_percent": {"450 nm": 58, "550 nm": 56, "633 nm": 56, "650 nm": 56}, "permittivity_at_633_nm": {"ε1": 11, "ε2": 30}, "dip_in_reflectance": {"wavelength_nm": 560, "reflectance_percent": 56}, "interband_ε2": {"0.5 eV": 52, "0.75 eV": 58, "1 eV": 37, "1.25 eV": 37, "1.5 eV": 33, "2 eV": 30, "3 eV": 30, "5 eV": 11}, "colour_CIELAB": {"L*": 80, "a*": 1, "b*": -2, "C*": 2}, "sunlight_absorbed_by_an_opaque_piece_percent": 41, "daylight_through_a_10_nm_film_percent": 14, "width_of_hyperbolic_range_eV": 0.0, "absorption_of_a_small_sphere_in_water_um2_per_um3": {"400 to 700 nm": 7.6, "700 to 1350 nm": 3.5}, "mean_interband_ε2_from_800_to_2500_nm": 43}, "structure": {"cell": {"a": 5.372, "b": 10.418, "c": 4.102}, "sites": [["Ti", "2a", 0, 0, 0], ["Ti", "4h", 0.1595, 0.3562, 0.5], ["Rh", "2c", 0, 0.5, 0], ["Rh", "4g", 0.1065, 0.7649, 0], ["Rh", "4h", 0.1863, 0.107, 0.5]], "relaxed_in": "r²SCAN", "starting_structure": "a measured one from the Crystallography Open Database"}, "ground_state": {"method": "r²SCAN", "program": "dft", "energy_above_hull_meV_per_atom": 0, "magnetic_order": "none"}, "notes_on_the_results": {"notes": ["The free electrons' plasma energy is 3.11 eV (2.9 along a, 3.3 along b and 3.1 along c). The plasmon is given for light polarised along b, where the crystal conducts best. That polarisation's ε₁ first rises through zero at 0.42 eV, but with an ε₂ of 67 that is too damped to count as a plasmon. The lowest zero that is sharp, or has little loss, is the plasmon at 10.92 eV.", "For light polarised along b, the ε₂ of the transitions between bands is already over 1 at 0.3 eV, the lowest energy that is looked at, so no onset is given. A clear window, in which it stays under 1 just above the plasmon, is looked for only where the plasmon lies under 5 eV.", "At 633 nm, depending on the polarisation, it reflects 57% along a, 55% along b and 57% along c, a contrast of 2 points.", "The absorption of a small sphere of it in water has no strong, clear peak between 0.5 and 5 eV, but rises to 39 μm² per μm³ by 5 eV. The sphere's plasmon needs ε₁ near −3.5 and a small ε₂.", "From 0.78 eV to 0.93 eV, ε₁ is negative for one polarisation and positive for another, and that is the widest of several such stretches. But to count as hyperbolic it has to be larger in size than ε₂ in both, and no such range is 0.05 eV wide. Within that stretch it comes nearest at 0.84 eV, where ε is 9.8 + 41i along a, −3.9 + 60i along b and 7.3 + 50i along c.", "The remaining notes are on the crystal's structure and ground state.", "Learned potentials relaxed some other structures of this formula and put them higher, and DFT didn't calculate them, so one may still be lower."]}, "run_times": {"this_property": ["r²SCAN single point with independent-particle optics (16 atoms, 252 k-points, 151 empty bands): 84 min on 4 vCPUs (AMD EPYC)."]}}